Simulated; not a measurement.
{"formula": "ZrNi2B2", "space_group": "Cmc2_1", "property": "optical response and colour of a metal", "method": {"name": "r²SCAN", "program": "dft", "known_error": "In our tests on 21 metals, its reflectance near 633 nm missed the measured one by 4 percentage points in the median, but by 19 to 28 in copper, TiN and AuAl₂, and in an earlier test by 38 in VN."}, "notes": ["The spectrum is that of independent particles, without local fields or spin–orbit coupling. The free electrons' damping isn't calculated, but taken as 0.1 eV. The transitions between bands are smeared by 0.1 eV, and their lifetimes, which would smooth peaks and dips, are left out.", "A reflectance is a flat surface's at normal incidence, and the colour is that of its mirror reflection in daylight. They and ε are means over polarisations. The film is free-standing and has that mean ε, and the sunlight is AM1.5G. The sphere is far smaller than the wavelength, and a value for a range is a mean over photon energy.", "The lowest plasmon is taken as the first energy at which ε₁ rises through zero with an ε₂ under 2, or under 5 if that zero is sharp. The strongest peak of energy loss can lie far higher. Over 8 eV ε₁ often grazes zero, so the plasmon can be many eV wide, and another zero could have counted. Its energy hasn't been tested against measurement."], "caution": "The crystal's structure or ground state is in some doubt; see the notes after the results.", "values": {"unscreened_plasma_energy_of_free_electrons_eV": 3.48, "least_unscreened_plasma_energy_over_polarisations_eV": 3.18, "polarisation_of_plasmon_and_onset": "along a", "lowest_plasmon_eV": 19.81, "interband_onset_eV": null, "reflectance_percent": {"450 nm": 46, "550 nm": 55, "633 nm": 57, "650 nm": 57}, "permittivity_at_633_nm": {"ε1": -2.3, "ε2": 23}, "interband_ε2": {"0.5 eV": 79, "0.75 eV": 44, "1 eV": 33, "1.25 eV": 30, "1.5 eV": 26, "2 eV": 22, "3 eV": 12, "5 eV": 7.8}, "plasmonic_quality_−ε1/ε2_at_633_nm": 0.1, "colour_CIELAB": {"L*": 79, "a*": -1, "b*": 8, "C*": 8}, "sunlight_absorbed_by_an_opaque_piece_percent": 42, "daylight_through_a_10_nm_film_percent": 24, "width_of_hyperbolic_range_eV": 0.0, "absorption_of_a_small_sphere_in_water_um2_per_um3": {"400 to 700 nm": 17, "700 to 1350 nm": 5.1}, "mean_interband_ε2_from_800_to_2500_nm": 38}, "structure": {"cell": {"a": 3.346, "b": 9.758, "c": 6.38}, "sites": [["Zr", "4a", 0, 0.0826, 0], ["Ni", "4a", 0, 0.1939, 0.392], ["Ni", "4a", 0, 0.3811, 0.1466], ["B", "4a", 0, 0.2594, 0.6982], ["B", "4a", 0, 0.4257, 0.8112]], "relaxed_in": "r²SCAN", "starting_structure": "a calculated one from the Alexandria database"}, "ground_state": {"method": "r²SCAN", "program": "dft", "energy_above_hull_meV_per_atom": 52, "magnetic_order": "none"}, "notes_on_the_results": {"notes": ["The free electrons' plasma energy is 3.48 eV (3.8 along a, 3.2 along b and 3.4 along c). The plasmon is given for light polarised along a, where the crystal conducts best. That polarisation's ε₁ first rises through zero at 1.47 eV, but with an ε₂ of 26 that is too damped to count as a plasmon. The lowest zero that is sharp, or has little loss, is the plasmon at 19.81 eV.", "For light polarised along a, the ε₂ of the transitions between bands is already over 1 at 0.3 eV, the lowest energy that is looked at, so no onset is given. A clear window, in which it stays under 1 just above the plasmon, is looked for only where the plasmon lies under 5 eV.", "At 633 nm, depending on the polarisation, it reflects 60% along a, 60% along b and 53% along c, a contrast of 6 points by the unrounded values.", "The absorption of a small sphere of it in water has no strong, clear peak between 0.5 and 5 eV, but rises to 55 μm² per μm³ by 5 eV. The sphere's plasmon needs ε₁ near −3.5 and a small ε₂.", "From 0.73 eV to 1.77 eV, ε₁ is negative for one polarisation and positive for another, and that is the widest of several such stretches. But to count as hyperbolic it has to be larger in size than ε₂ in both, and no such range is 0.05 eV wide. Within that stretch it comes nearest at 1.06 eV, where ε is −8.6 + 38i along a, 11 + 31i along b and −9.6 + 27i along c.", "The remaining notes are on the crystal's structure and ground state.", "Another structure of this formula, one from Alexandria in space group I4/mmm, lies 22 meV per atom below the crystal."]}, "run_times": {"this_property": ["r²SCAN single point with independent-particle optics (10 atoms, 600 k-points, 300-point k-mesh for the optics, 122 bands, k·p interpolation between the k-points): 3.8 min on 4 vCPUs (Intel Xeon)."]}}